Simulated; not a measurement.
{"formula": "Rb2HgNpCl6", "space_group": "R3", "property": "Mössbauer parameters", "of": {"nucleus": "237Np"}, "method": {"name": "r²SCAN", "program": "dft", "known_error": "In our tests its isomer shifts missed 6 measured ones by 6 mm/s on average, of a range of 92."}, "notes": ["The parameters are for atoms at rest. They are calculated with harder PAW data than usual. Velocities are for the γ ray of 59.54 keV. They are calculated without the U, on the structure and in the magnetic order that r²SCAN+U gave. The coupling is eQVzz, for the ground level's tabulated quadrupole moment Q of +3886 mb (Stone, IAEA, INDC(NDS)-0833, 2021).", "The isomer shift is against NpAl₂, from the density at the nucleus by a straight line that is fitted to the measured shifts of 6 sites. So few sites, of which only one is in a metal, make the known error itself unsure. The one of Np(VI) was missed by 16 mm/s when it was left out of the fit. We haven't compared this nucleus's calculated couplings with measured ones.", "Spin–orbit coupling is left out, which can move the gradients at and beside Hg and Np. In our tests it moved some heavy elements' by next to nothing, and Bi's in Bi₂Se₃ by over half.", "The gradients are those of the magnetic state, whose order, uneven filling of the orbitals or slight distortion can give a site a gradient or an asymmetry that the structure's symmetry forbids.", "The remaining notes are on the crystal's structure and ground state.", "The ground state's moments on neptunium are the spins alone, without the orbital moments that spin–orbit coupling brings. The real moments on neptunium, and their order, may be quite different, or they may vanish.", "r²SCAN+U can choose the wrong magnetic order, or give one to a crystal that really has none."], "caution": "The crystal's structure or ground state is in some doubt; see the notes after the results.", "values": {"sites": {"Np": {"isomer_shift_mm_per_s": -5, "quadrupole_coupling_mm_per_s": null}}}, "structure": {"cell": {"a": 8.018, "c": 21.967}, "sites": [["Rb", "3a", 0, 0, 0], ["Rb", "3a", 0, 0, 0.4734], ["Hg", "3a", 0, 0, 0.1755], ["Np", "3a", 0, 0, 0.6674], ["Cl", "9b", 0.0206, 0.75, 0.5957], ["Cl", "9b", 0.0664, 0.3915, 0.401]], "relaxed_in": "r²SCAN+U (U = 1 eV on Np)", "starting_structure": "a calculated one from the Alexandria database"}, "ground_state": {"method": "r²SCAN+U", "program": "dft", "energy_above_hull_meV_per_atom": 103, "magnetic_order": "ferromagnetic", "kind_of_order_is_decided_in_this_method": false}, "notes_on_the_results": {"notes": ["At Np the calculation gives a quadrupole coupling eQVzz of −1.61 mm/s, from Vzz = −0.82 along c and η = 0, with Vzz in 10²¹ V/m².", "No quadrupole coupling is given as a value, since the f shell may be partly filled, and this calculation can't be relied on for which of its orbitals are filled.", "No hyperfine field is given, since at Np it usually comes mostly from the 5f electrons' orbital moment, which needs spin–orbit coupling.", "The remaining notes are on the crystal's structure and ground state.", "The magnetic order is undecided, since the lowest states are too close to rank with confidence. The spins lie 8.0 Å or more apart and hardly couple, so they would be paramagnetic at all but the lowest temperatures.", "The electrons with a U may settle in several states, and this is the lowest that a search found in this cell."]}, "run_times": {"this_property": ["r²SCAN single point (10 atoms, 3×3×3 k-mesh, spin-polarised): 53 s on 4 vCPUs (Intel Xeon).", "r²SCAN single point (10 atoms, 100 k-points, spin-polarised): 33 s on 16 vCPUs (Intel Xeon).", "r²SCAN single point with electric field gradients (10 atoms, 100 k-points, spin-polarised, 800 eV cutoff): 83 s on 16 vCPUs (Intel Xeon).", "Together these used 34 vCPU-minutes."]}}